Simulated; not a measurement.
{"formula": "Cd8Te7Se", "space_group": "F-43m", "property": "point defect", "of": {"defect": "Te on Cd's site", "site": ["Cd", "16e", 0.6201, 0.6201, 0.6201]}, "method": {"name": "HSE06 supercell at one k-point, with the atoms relaxed from where r²SCAN+rVV10 left them after a search in PBEsol, and corrected for its size, with r²SCAN+rVV10's changes of energy in a larger supercell of 128 atoms", "program": "VASP 6.6.1, with our DFT code for the band gap and the permittivities, and pydefect 0.10.1 for the correction", "known_error": "This sort of defect wasn't checked systematically, but donors' levels deeper than 0.1 eV were 0.3 eV from measured ones on average, and anion vacancies' 0.5 eV; those tests had no larger supercell and no relaxation in the hybrid."}, "notes": ["The remaining notes are on the crystal's structure and ground state.", "Without spin–orbit coupling, a narrow gap in r²SCAN+rVV10 of a compound of Sb, Te, Hg or Tl can be too wide as well as too narrow.", "With spin–orbit coupling a gap in r²SCAN+rVV10 is usually too narrow, so it needn't be nearer the real one than the gap without."], "caution": "Some of these results are doubtful; see the notes after them.", "values": {"host_band_gap_eV": 1.4, "stable_charges": [2, 1, 0], "further_charges_may_be_stable": true, "transition_levels": [{"charges": "+2/+1", "above_valence_band_eV": 0.17, "below_conduction_band_eV": 1.23}, {"charges": "+1/0", "above_valence_band_eV": 0.26, "below_conduction_band_eV": 1.15}], "capture_of_a_carrier": {"charge_before": 1, "captures": "electron", "zero_phonon_line_eV": 1.15, "relaxation_energy_eV": 0.54, "mean_phonon_energy_meV": 13, "huang_rhys_factor": null, "classical_barrier_to_nonradiative_capture_eV": 0.17, "emission_peak_if_radiative_eV": 0.61, "emission_width_at_300_K_eV": 0.4}}, "structure": {"cell": {"a": 12.931}, "sites": [["Cd", "16e", 0.1254, 0.1254, 0.1254], ["Cd", "16e", 0.6201, 0.6201, 0.6201], ["Te", "4a", 0, 0, 0], ["Te", "24g", 0.5011, 0.25, 0.25], ["Se", "4b", 0.5, 0.5, 0.5]], "relaxed_in": "r²SCAN+rVV10", "starting_structure": "an ordered model of a disordered alloy, made by putting other elements into a structure from the Materials Project or the Crystallography Open Database and relaxing it with the learned potential PET-OMat"}, "ground_state": {"method": "r²SCAN+rVV10", "program": "our DFT code", "energy_above_hull_meV_per_atom": 7, "magnetic_order": "none"}, "notes_on_the_results": {"notes": ["Charges from +4 to 0 were calculated, in a supercell of 64 atoms whose images lie 12.9 Å apart. There, at one mean-value k-point, away from Γ, VASP relaxed 34 defect structures with PBEsol, and then, with r²SCAN+rVV10, the best at each charge that the defect held. A relaxation stops, often at its first step in the second functional, once it is predicted to gain under 4 meV more in the first or 8 meV in the second, and that gain is counted. One that runs out of steps may have up to 50 meV left. The size correction (after Kumagai and Oba) uses a static permittivity of 10.5. Each of two sites of Cd had its own search through the charges. The numbers here are for the site Cd2, on which the defect costs least in r²SCAN+rVV10, to within 0.05 eV, at a charge of 0.", "VASP then relaxed the perfect cell and three of the defect's structures in HSE06, on the same lattice but without dispersion forces. The perfect cell's atoms moved by up to 0.01 Å, which gained 0.00 eV, and the defect's structures were given the same moves beforehand. The valence-band top is the perfect cell's highest level, moved by r²SCAN's step from its k-point to the true top. The gap of 1.40 eV is HSE06's by our DFT code on r²SCAN's structure, plus the 0.01 eV by which relaxing widened it at the cell's k-point. These values leave out spin–orbit coupling, which narrows the ground state's gap by 0.25 eV.", "With r²SCAN+rVV10, VASP also relaxed the states that are stable or nearly so in a larger supercell, of 128 atoms whose images lie 18.3 Å apart, and corrected them likewise. That changed their energies by +0.08 eV at +2, +0.08 eV at +1 and −0.02 eV at 0. HSE06 wasn't run in that cell, and its energies at those charges are given the same changes.", "As the Fermi level rises through the gap, the defect's charge goes from +2 to +1, then 0. (+2/+1) lies 0.17 eV above the valence-band top and 1.23 eV below the conduction-band bottom. (+1/0) lies 0.26 eV above the valence-band top and 1.15 eV below the conduction-band bottom. No negative state was found to be stable in the gap.", "Counting from the valence-band top, the study from r²SCAN+rVV10's energies, in HSE06's gap of 1.39 eV on r²SCAN's structure, has (+2/+1) at 0.08 eV; (+1/0) at 0.28 eV.", "At a charge of +2, it has 3 Te at 2.82 to 2.87 Å and 1 Se at 2.95 Å, where Cd had 1 Se at 2.70 Å and 3 Te at 2.83 Å. At a charge of +1, with one unpaired electron and 84% of the atoms' spin on two Te, it has 1 Se at 2.82 Å and 3 Te at 2.84 to 3.32 Å, where Cd had 1 Se at 2.70 Å and 3 Te at 2.83 Å, and lies 0.6 Å off the site. At a charge of 0, it has 3 Te at 2.86 to 2.92 Å, where Cd had 1 Se at 2.70 Å and 3 Te at 2.83 Å (of which 1 Se is now 3.73 Å away), and lies 1.1 Å off the site.", "The defect's own relaxation in HSE06 gained 0.03 eV at +2, 0.01 eV at +1 and 0.01 eV at 0.", "At a charge of +1 the defect can capture an electron from the conduction-band bottom, which frees 1.15 eV. The atoms then move, by 17.5 amu^½ Å in mass-weighted distance, and give 0.54 eV to phonons, so the emission peaks at 0.61 eV. Of that relaxation, 0.06 eV is the correction for the cell's size, mostly for the ions' polarisation beyond it. The motion and its forces are only those within the cell. By the forces that set off that motion, the phonons' mean energy is 13 meV, and so the Huang–Rhys factor is 40. That makes the band 0.20 eV wide at half its height in the cold, and 0.40 eV at 300 K. The two states' parabolas cross 0.17 eV up, which is the classical barrier to capture without light. Any error in HSE06's gap passes into these energies. Stiff modes rule the phonons' mean energy, and far softer ones the atoms' motion, so that Huang–Rhys factor can't be trusted. In our one test, HSE06 put the emission of C in GaN 0.6 eV too low.", "No run was made at a negative charge, since the search stops where PBEsol shows no level of the defect's own for more electrons, so such a state isn't ruled out. That near the valence-band top, and at so high a charge, (+2/+1) may not lie in the gap at all, given the error of the correction for the cell's size.", "The levels on the other site are only for information, and are from r²SCAN+rVV10's energies in the first supercell, counted from HSE06's valence-band top. On Cd1 it costs 0.17 eV more in mid-gap, and has (+2/+1) at 0.18 eV; (+1/0) at 0.58 eV.", "Places off the site weren't searched at a charge of +4, and so small an ion may lie lower at one. Only the nearest neighbours are listed, so longer bonds may be left out. An element's sites are numbered in the order in which the structure lists them.", "The charge +1 is stable by only 0.04 eV, which is within this method's error, so it may not be stable at all.", "The remaining notes are on the crystal's structure and ground state.", "The ground state's band edges weren't searched for again with spin–orbit coupling, so its gap with that may be too wide."]}, "run_times": {"this_property": ["Our DFT code, r²SCAN single point, 2 runs (16 atoms): 13 s (16 k-points) and 24 s (4×4×4 k-mesh) on 4 vCPUs (AMD EPYC).", "Our DFT code, r²SCAN single point with band energies, 3 runs (16 atoms): from 15 s (16 k-points, bands at 2 k-points) to 37 s (16 k-points, bands at 22 k-points) on 4 vCPUs (AMD EPYC), summing to 67 s.", "Our DFT code, HSE06 single point with band energies (16 atoms, 3×3×3 k-mesh, bands at 1 k-point): 1.8 min on 16 vCPUs (AMD EPYC).", "Our DFT code, r²SCAN DFPT Γ-point phonons, permittivity and Born charges with their ground state (16 atoms, 4×4×4 k-mesh, 6×6×6 k-mesh for the density and further k-points of its own for the field's response): 3.1 min on 16 vCPUs (AMD EPYC).", "pydefect, finite-size charge corrections, 33 runs: 2 to 4 s each on 4 vCPUs, summing to 87 s.", "Its runs, timed or not, include those on the perfect crystal, and the semilocal search for the defect's structures."]}}